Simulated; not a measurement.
{"subject": "Diffusion of one W adatom on Mo(110) with Cu in a quarter of its top layer", "series": ["Adatoms on Mo(110) with Cu in a quarter of its top layer, in which the adatom changes", "W adatoms on Mo(110), with a solute in a quarter of its top layer, in which the solute changes"], "substrate": "The cell has Cu₄Mo₆₀ and one adatom, in 10.89 × 10.89 Å at 109°, and is 22.2 Å high. It was cut from the bcc crystal (a = 3.143 Å in r²SCAN+rVV10), with close-packed rows along x, and its lowest 32 atoms are held. The added element's arrangement is a chosen model, p(2×2), and wasn't compared with others, such as mixed, clustered or misfitted ones. The clean slab was relaxed in each semilocal method, also from one random shake, which found nothing lower by over 0.02 eV. No other reconstruction was tried, whatever the real face does.", "method": {"r²SCAN+rVV10": "Plane-wave PAW in the DFT code, with a cutoff of 450 eV (the middle of a smooth one), 3 × 3 k-points centred on Γ, Gaussian smearing of 0.15 eV extrapolated to zero, and a dipole correction. Spin is collinear, with a free moment. Each site and saddle is converged to 0.03 eV/Å on DFT's own forces, and each saddle's DFT curvature along its path is negative or nearly zero, unless a doubt says otherwise. Forces had an SCF tolerance of 1e-6 eV an atom, which is looser than the default. Each energy had the default, and the program's search for lower electronic states.", "PBEsol": "Converged in the same way at its own lattice constant (-0.4%), with a cutoff of 420 eV. Its points began at r²SCAN+rVV10's, and it had no search of its own for other sites or paths.", "RPBE": "Converged in the same way at its own lattice constant (+1.0%), with a cutoff of 420 eV. r²SCAN+rVV10's points didn't give its barriers, so it had a search of its own, from those paths.", "search": "The learned potential PET-MAD-S v1.6.0 and then PET-OMAD-S v1.0.0, corrected to this case's 27 r²SCAN+rVV10 points, proposed the structures. From 14 unlike places it found 2 sites and traced 5 paths between sites, and 5 exchanges with one surface atom, of which DFT followed the lowest if it came within about 0.6 eV of the hops. Every energy here is DFT's, but which sites a saddle joins, and the stability of each point in other directions, rest on that corrected potential.", "left_out": "The energies have no zero-point or thermal part, and no spin–orbit coupling. The cell is neutral, and the surface has no defects but those named."}, "known_errors": ["No measurement on a strained, capped, alloyed or partly covered metal was compared. Against 87 measured barriers on flat faces, mostly of metals, r²SCAN+rVV10's median error is 26% (0.08 eV), more often too high than too low, which misses our mark of 20%. Between cases that share an adatom or a substrate and differ by over 0.1 eV, it has the right order in 169 of 186 pairs, with a mean error of 47% of the mean difference. The measurements have errors too, and those of different laboratories sometimes differ severalfold. On the 67 that all three have, the median errors are 25% in r²SCAN+rVV10, 26% in PBEsol and 19% in RPBE.", "Against 26 measured adsorption energies of metal atoms, nearly all on metals, r²SCAN+rVV10's median error is 26% (0.53 eV; always guessing the measured median gives 15%), and it binds too strongly in 21. That misses our mark of 10%.", "A harder search from other starts, begun on another potential, was made for 24 random cases of this sort. It changed none of 31 barriers by over 0.03 eV, and 2 more had a value in only one of the searches. Rearranged structures are only met by chance, and it met one over 0.1 eV below the usual search's lowest in 1 of those cases. In one its lowest site was 1.6 eV (20%) higher.", "In 15 random cases on flat metals, two more layers with a finer k-mesh and more vacuum changed barriers by a mean of 0.01 eV (2% of their mean size) and at most 0.03 eV, and adsorption energies by a mean of 0.04 eV (1% or less of their mean size) and at most 0.14 eV. In 1 case the larger cell gave no barrier. In one more the two cells' lowest sites were unlike structures, 2.8 eV apart.", "In 11 random cases on flat metals, a wider cell changed barriers by a mean of 0.01 eV (3% of their mean size) and at most 0.07 eV, and adsorption energies by a mean of 0.04 eV (1% of their mean size) and at most 0.11 eV. In one more the two cells' lowest sites were unlike structures, 1.1 eV apart."], "meanings": "An adsorption energy is from the clean slab and the free atom, and is negative where the atom binds. A barrier for hopping is the highest saddle on the lowest route that was found from the adatom's lowest site to a copy of it, less that site's energy. A structure counts as rearranged, and not as a site, if an atom of the slab has left its place, or if the adatom lies over 2 Å below where it would touch the slab from above (by covalent radii). In an exchange the adatom takes a surface atom's place, and that atom becomes the adatom. Its barrier also counts from the lowest site.", "energies_eV": {"barrier for hopping, in the easiest direction": {"r²SCAN+rVV10": 1.077, "PBEsol": 1.127, "RPBE": 1.17}, "barrier for exchange with a surface atom": {"r²SCAN+rVV10": 1.13, "PBEsol": 1.008, "RPBE": 0.999}, "adsorption energy": {"r²SCAN+rVV10": -6.344, "PBEsol": -7.229, "RPBE": -5.958}, "energy after an exchange, from the adatom's lowest site": {"r²SCAN+rVV10": -1.894}}, "agreement_between_methods": ["The barrier for hopping spans 0.093 eV among these 3 methods, or 8% of their mean size.", "The adsorption energy spans 1.271 eV among these 3 methods, or 20% of their mean size.", "Of the easiest hop and exchange, the easiest hop is lower in r²SCAN+rVV10, while exchange is lower in PBEsol and RPBE.", "They agree on the sign of each energy that more than one of them gives."], "rates_per_second": {"about": "At 25, 100, 250 and 400 °C, for crossing one copy of that saddle from the site that its barrier counts from, by transition-state theory with no tunnelling or recrossing. Every method takes r²SCAN+rVV10's prefactors, which treat the adatom alone, on a held slab, as a quantum harmonic oscillator. The prefactors haven't been checked against measurements, and an error of 0.1 eV in a barrier changes a rate 49-fold at 25 °C and 5.6-fold at 400 °C.", "hopping, in the easiest direction": {"prefactor": "2.2e12, 2.2e12, 2.2e12, 2.2e12 (from vibrations of 2.4, 3.5 and 4.7 THz at the site, and 3.4 and 5.4 THz across the saddle)", "r²SCAN+rVV10": "1.4e-6, 6.3e-3, 9.3e1, 1.9e4", "PBEsol": "2.0e-7, 1.3e-3, 3.1e1, 8.1e3", "RPBE": "3.7e-8, 3.5e-4, 1.2e1, 3.8e3", "fastest_over_slowest": "37, 18, 7.9, 5"}, "exchange with a surface atom": {"prefactor": "2.2e12, 2.2e12, 2.2e12, 2.2e12 (assumed to be that for hopping in the easiest direction, so these rates may be tenfold off or more)", "r²SCAN+rVV10": "1.8e-7, 1.2e-3, 2.9e1, 7.7e3", "PBEsol": "2.0e-5, 5.4e-2, 4.3e2, 6.3e4", "RPBE": "2.9e-5, 7.1e-2, 5.3e2, 7.3e4", "fastest_over_slowest": "1.6e2, 59, 18, 9.6"}}, "routes_in_r²SCAN+rVV10": {"barrier for hopping, in the easiest direction": "Routes of this height span the whole plane. On the corrected potential one of them has 2 moves, of 2.6 and 2.9 Å, and advances by (-5.5, 0.0) Å.", "barrier for exchange with a surface atom": "On the corrected potential the Cu atom that is pushed out ends 3.3 Å from where the adatom was."}, "sites_and_saddles_in_r²SCAN+rVV10": {"lowest site": {"place": "a long bridge (the lattice's own site)", "nearest_neighbours_A": "1 Mo at 2.40, 1 Cu at 2.42, 2 Mo at 2.53", "height_over_the_clean_slab's_outermost_atom_A": 1.52, "most_displaced_atom_of_the_slab": "Mo, by 0.32 Å", "adatom's_Bader_charge_e": -0.12, "adatom's_Hirshfeld_moment_muB": 0.0, "change_in_the_work_function_eV": -0.24, "atoms_around_the_adatom_A": "W 0.00 0.00 0.00; Mo 1.07 1.51 -1.53; Cu -1.10 -1.56 -1.49; Mo 1.65 -1.28 -1.43; Mo -1.76 1.13 -1.43; Mo -0.02 -0.02 -3.61; Mo 3.70 1.26 -1.49; Mo -0.05 3.91 -1.49"}, "saddle of the hop": {"energy_over_the_lowest_site_eV": 1.077, "place": "0.2 Å from a short bridge", "nearest_neighbours_A": "1 Mo at 2.27, 1 Cu at 2.35", "height_over_the_clean_slab's_outermost_atom_A": 1.72, "most_displaced_atom_of_the_slab": "Cu, by 0.28 Å", "adatom's_Bader_charge_e": -0.06, "adatom's_Hirshfeld_moment_muB": 0.0, "change_in_the_work_function_eV": -0.27, "adatom's_rough_share_of_the_motion_along_the_path": 0.9, "atoms_around_the_adatom_A": "W 0.00 0.00 0.00; Mo 1.57 -0.16 -1.63; Cu -1.41 -0.11 -1.88; Mo 0.60 2.36 -1.65; Mo -0.22 -2.47 -1.60; Mo -2.04 2.45 -1.66; Mo -0.22 1.16 -3.85; Mo 2.49 -2.76 -1.70; Mo 0.60 -1.41 -3.82"}, "saddle of the exchange": {"energy_over_the_lowest_site_eV": 1.13, "nearest_neighbours_A": "1 Cu at 2.42, 1 Mo at 2.43, 2 Mo at 2.45", "height_over_the_clean_slab's_outermost_atom_A": 1.14, "most_displaced_atom_of_the_slab": "Cu, by 1.57 Å, with its neighbours 1 W at 2.42, 1 Mo at 2.52, 2 Mo at 2.56 Å", "adatom's_Bader_charge_e": -0.15, "adatom's_Hirshfeld_moment_muB": 0.26, "cell's_moment_muB": 0.32, "change_in_the_work_function_eV": 0.08, "adatom's_rough_share_of_the_motion_along_the_path": 0.3, "atoms_around_the_adatom_A": "W 0.00 0.00 0.00; Cu 1.40 1.98 0.00; Mo -1.24 -1.75 -1.15; Mo 1.70 -1.36 -1.13; Mo -1.85 1.16 -1.13; Mo -0.11 -0.16 -3.15; Mo 3.51 1.10 -1.14; Mo -0.14 3.67 -1.14; Mo 2.57 -0.12 -3.24; Mo -0.98 2.38 -3.24"}, "end of the exchange": {"energy_over_the_lowest_site_eV": -1.894, "nearest_neighbours_A": "1 Cu at 2.49, 2 Mo at 2.65, 2 Mo at 2.67, 1 Mo at 2.70, 1 Mo at 2.71, 2 Mo at 3.08, 1 Mo at 3.15", "height_over_the_clean_slab's_outermost_atom_A": 0.1, "most_displaced_atom_of_the_slab": "Cu, by 2.55 Å, with its neighbours 1 W at 2.49, 1 Mo at 2.52, 2 Mo at 2.84 Å", "place": "in the place of the atom that it pushed out", "adatom's_Bader_charge_e": -0.09, "adatom's_Hirshfeld_moment_muB": 0.0, "change_in_the_work_function_eV": -0.03, "atoms_around_the_adatom_A": "W 0.00 0.00 0.00; Cu 0.97 1.37 1.84; Mo 0.88 -2.50 -0.06; Mo -2.65 0.00 -0.06; Mo 2.67 0.06 -0.02; Mo -0.84 2.53 -0.02; Mo -0.90 -1.27 -2.21; Mo 0.93 1.32 -2.18; Mo 1.80 -1.24 -2.17; Mo -1.77 1.29 -2.17; Mo -1.82 -2.57 -0.10; Mo 1.90 2.68 -0.11"}, "other site 1": {"energy_over_the_lowest_site_eV": 0.037, "place": "a long bridge (the lattice's own site)", "nearest_neighbours_A": "2 Mo at 2.35, 1 Mo at 2.75", "height_over_the_clean_slab's_outermost_atom_A": 1.78, "most_displaced_atom_of_the_slab": "Cu, by 0.23 Å", "adatom's_Bader_charge_e": -0.15, "adatom's_Hirshfeld_moment_muB": 0.0, "change_in_the_work_function_eV": -0.29, "atoms_around_the_adatom_A": "W 0.00 0.00 0.00; Mo 1.01 1.19 -1.75; Mo -0.79 -1.35 -1.75; Mo -1.75 1.24 -1.71; Cu 1.88 -1.33 -1.58; Mo 0.16 -0.11 -3.88; Cu 0.14 3.80 -1.78; Cu -3.54 -1.40 -1.78"}}, "in_the_other_searches": {"RPBE": {"lowest site": {"place": "0.2 Å from a long bridge (the lattice's own site)", "nearest_neighbours_A": "2 Mo at 2.38, 1 Mo at 2.74", "size_of_the_adatom's_moment_muB": 0.0}, "saddle of the easiest hop": {"place": "0.2 Å from a short bridge", "nearest_neighbours_A": "1 Mo at 2.28, 1 Cu at 2.40", "size_of_the_adatom's_moment_muB": 0.0}}}, "clean_surface": {"work_function_eV": {"r²SCAN+rVV10": 4.51, "PBEsol": 4.51, "RPBE": 4.25}, "top_layer's_d_band_centre_from_the_Fermi_level_eV": {"r²SCAN+rVV10": {"Cu": -2.76, "Mo": -0.18}}}, "free_atom": {"moment_muB": {"r²SCAN+rVV10": 6.0, "PBEsol": 6.0, "RPBE": 6.0}, "note": "Each is that method's lowest state, while the real atom has 4 unpaired electrons (by ASE's table)."}, "run_times": ["r²SCAN+rVV10 relaxation of a bulk metal in the DFT code (1 atoms): 9 s on 8 vCPUs (AMD EPYC).", "r²SCAN+rVV10 relaxation of a clean slab (64 atoms): 422 s on 16 vCPUs (AMD EPYC).", "search for sites and paths on the learned potential PET-MAD-S v1.6.0 (65 atoms): 489 s on 8 vCPUs (AMD EPYC).", "r²SCAN+rVV10 single points that steer the search in the DFT code, 7 runs (65 atoms): 12 to 19 s each on one H100.", "search for sites and paths on the learned potential PET-OMAD-S v1.0.0, corrected to the DFT points so far, 6 runs (65 atoms): 122 to 408 s each on 8 vCPUs (AMD EPYC, Intel Xeon).", "r²SCAN+rVV10 points that settle a minimum, and its search for lower states, in the DFT code, 3 runs (65 atoms): 45 to 53 s each on one H100.", "r²SCAN+rVV10 points that settle a saddle, and its search for lower states, in the DFT code, 2 runs (65 atoms): 47 to 58 s each on one H100.", "r²SCAN+rVV10 single point of a clean slab, with the search for lower states, in the DFT code (64 atoms): 576 s on 16 vCPUs (AMD EPYC).", "r²SCAN+rVV10 states of a free atom in the DFT code (1 atoms): 31 s on 8 vCPUs (AMD EPYC).", "r²SCAN+rVV10 single points for the adatom's vibrations in the DFT code, 2 runs (65 atoms): 32 to 34 s each on one H100.", "PBEsol relaxation of a bulk metal in the DFT code (1 atoms): 7 s on 8 vCPUs (AMD EPYC).", "PBEsol relaxation of a clean slab, 2 runs (64 atoms): 32 to 422 s each on 16 vCPUs (AMD EPYC).", "PBEsol single point of a clean slab, with the search for lower states, in the DFT code (64 atoms): 243 s on 16 vCPUs (AMD EPYC).", "PBEsol states of a free atom in the DFT code (1 atoms): 13 s on 8 vCPUs (AMD EPYC).", "PBEsol points that settle a minimum, and its search for lower states, in the DFT code, 2 runs (65 atoms): 28 to 30 s each on one H100.", "PBEsol points that settle a saddle, and its search for lower states, in the DFT code, 2 runs (65 atoms): 37 to 38 s each on one H100.", "RPBE relaxation of a bulk metal in the DFT code (1 atoms): 7 s on 8 vCPUs (AMD EPYC).", "RPBE relaxation of a clean slab, 2 runs (64 atoms): 35 to 375 s each on 16 vCPUs (AMD EPYC, Intel Xeon).", "RPBE single point of a clean slab, with the search for lower states, in the DFT code (64 atoms): 335 s on 16 vCPUs (AMD EPYC).", "RPBE states of a free atom in the DFT code (1 atoms): 13 s on 8 vCPUs (AMD EPYC).", "RPBE points that settle a minimum, and its search for lower states, in the DFT code, 3 runs (65 atoms): 34 to 49 s each on one H100.", "RPBE points that settle a saddle, and its search for lower states, in the DFT code, 2 runs (65 atoms): 43 to 60 s each on one H100.", "RPBE single points that steer the search in the DFT code, 2 runs (65 atoms): 13 to 15 s each on one H100."]}